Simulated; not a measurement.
{"formula": "KTlNpCl6", "space_group": "P-31c", "property": "relaxed structure and formation energy", "method": {"name": "r²SCAN+rVV10", "program": "dft", "known_error": "On compounds of Pa to Cm in our tests, with or without rVV10, it missed over 50 measured formation enthalpies by 0.07 to 0.08 eV per atom and 147 volumes by 2.2% on average."}, "notes": ["A learned potential took the relaxation's first steps, and DFT finished it. No distortion of lower symmetry was looked for, except any that an order of spins or orbitals brings, so the crystal may be unstable against one.", "The values with spin–orbit coupling rest on a further run, with no atom moved and the spins started along c. All the others leave it out. With Pa to Cm we haven't tested the coupling's effect on the formation energy against measurement, and it can differ much between functionals and between programs.", "The hull is built from a list of measured and predicted phases of these elements, in the same method. Most of those were relaxed by a learned potential and then loosely by DFT, which in a few left the potential's cell as it was.", "In our tests the cohesive energies of Th to Cm missed by up to 1 eV per atom.", "Without spin–orbit coupling, which lowers free atoms of Tl, Pb, Bi and Po, the cohesive energy is too high.", "The formation energy is relative to bcc K, hcp Tl, α-Np and Cl₂ molecules.", "Our list of phases has no other structure of this formula, so none was compared.", "A partly filled 5f shell has several states in r²SCAN, and a calculation can end in one that is up to 0.1 eV per atom above the lowest, with another gap and another ranking of the magnetic orders.", "The moments on neptunium are the spins alone, without the orbital moment, which opposes the spin and is usually as large or larger. The real moments on neptunium, and their order, may be quite different, or they may vanish.", "Neptunium has no stable isotope, so this crystal is radioactive.", "With spin–orbit coupling a gap in r²SCAN+rVV10 is usually too narrow, so it needn't be nearer the real one than the gap without.", "r²SCAN+rVV10 can choose the wrong magnetic order, or give one to a crystal that really has none."], "caution": "Some of these results are doubtful; see the notes after them.", "values": {"formation_energy_eV_per_atom": -2.022, "energy_above_hull_meV_per_atom": 38, "cohesive_energy_eV_per_atom": 3.81, "band_gap_eV": 1.74, "gap_is_direct": false, "least_direct_gap_eV": 1.79, "density_g_per_cm3": 3.84, "volume_Å3_per_atom": 33.32, "magnetic_order": "ferromagnetic", "kind_of_order_is_decided_in_this_method": false, "net_moment_μB_per_formula_unit": 3.0, "formation_energy_with_spin_orbit_eV_per_atom": -1.999, "band_gap_with_spin_orbit_eV": 1.54, "dimensions_of_bonding": 3, "is_polar": false, "nearest_neighbours_Å": {"Np–Cl": 2.61, "K–Cl": 3.11, "Tl–Cl": 3.16}, "neighbours": {"K": "6 Cl at 3.11 Å [KCl₆ octahedron, angles 71 to 99°]", "Tl": "6 Cl at 3.16 Å [TlCl₆ octahedron, angles 80 to 100°]", "Np": "6 Cl at 2.61 Å [NpCl₆ octahedron]", "Cl": "1 Np at 2.61 Å, 1 K at 3.11 Å and 1 Tl at 3.16 Å"}, "lowest_mixture_of_other_formulas": [{"formula": "K2NpCl6", "space_group": "P2_1/c", "share_of_atoms": 0.5, "formation_energy_eV_per_atom": -2.307, "structure_is_from": "Alexandria"}, {"formula": "Tl2NpCl6", "space_group": "P2_1/c", "share_of_atoms": 0.5, "formation_energy_eV_per_atom": -1.813, "structure_is_from": "Alexandria"}], "energy_above_that_mixture_meV_per_atom": 38}, "structure": {"cell": {"a": 7.641, "c": 11.862}, "sites": [["K", "2c", "1/3", "2/3", 0.25], ["Tl", "2b", 0, 0, 0], ["Np", "2d", "2/3", "1/3", 0.25], ["Cl", "12i", 0.049, 0.3871, 0.6255]], "relaxed_in": "r²SCAN+rVV10", "before_relaxation": {"source": "a calculated one from the Alexandria database", "space_group": "P-31c", "cell": {"a": 7.726, "c": 12.703}, "sites": [["K", "2c", "1/3", "2/3", 0.25], ["Tl", "2b", 0, 0, 0], ["Np", "2d", "2/3", "1/3", 0.25], ["Cl", "12i", 0.0535, 0.3884, 0.6325]]}}, "notes_on_the_results": {"notes": ["Through its 6 Cl, Tl shares corners with 6 Np. Through its 6 Cl, Np shares corners with 6 Tl. That count leaves out K.", "The magnetic order is undecided, since the lowest states are too close to rank with confidence. The spins lie 7.4 Å or more apart and hardly couple, so they would be paramagnetic at all but the lowest temperatures.", "The gap depends on the order: in r²SCAN+rVV10 and on the same k-points, another state, with opposed spins and no net moment, has a gap that is 0.07 eV wider.", "The band gap is indirect, from Γ to M. Both edges of the gap belong to the majority spin. The least direct gap within one spin lies at a point near k = (0.2, −0.08, 0.02). r²SCAN puts the filled 5f levels of neptunium too high and the empty ones too low, so the real gap may be much wider than r²SCAN's, as it was by 1.5 to 2 eV in our tests of three dioxides. Here k is in the reciprocal axes of the conventional cell."]}, "run_times": {"relaxation_and_ground_state": ["The learned potential PET-OMat, first guess at the structure, which DFT may not use (18 atoms): 9 s on 4 vCPUs (AMD EPYC).", "r²SCAN+rVV10 single point, 4 runs (18 atoms, 18 k-points): from 31 s (light settings) to 1.9 min (spin-polarised) on 4 vCPUs (Intel Xeon), summing to 4.2 min.", "r²SCAN+rVV10 single point, 4 runs (spin-polarised, light settings): from 28 s (18 atoms, 32 k-points) to 70 s (36 atoms, 16 k-points) on 16 vCPUs (Intel Xeon), summing to 3.5 min.", "r²SCAN+rVV10 relaxation, 4 runs (18 atoms, spin-polarised): from 54 s (81 k-points, 2 steps) to 2.6 min (18 k-points, 10 steps) on 16 vCPUs (Intel Xeon), summing to 6.3 min.", "r²SCAN+rVV10 single point with band energies, 4 runs (18 atoms, spin-polarised): from 48 s (12 k-points, bands at 13 k-points) to 75 s (81 k-points, bands at 35 k-points) on 16 vCPUs (Intel Xeon), summing to 4.2 min.", "r²SCAN+rVV10+SOC single point with band energies, 2 runs (18 atoms, 12 k-points): 3.4 min (bands at 13 k-points) and 15 min (with a search for the band edges over many further k-points) on 16 vCPUs (Intel Xeon).", "Together these used 9.0 vCPU-hours."]}}